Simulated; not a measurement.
{"formula": "Mg5Pt2Bi2", "space_group": "Cmce", "property": "plasma frequency and Fermi velocity", "method": {"name": "r²SCAN", "program": "The DFT code and BoltzTraP2 26.3.1", "known_error": "In our tests on 28 metals, its plasma frequencies missed the measured ones by 13% in the median and were mostly too high, most of all in the magnets Fe and FeSn, at 1.7 and 2.6 times the measured."}, "notes": ["BoltzTraP2 interpolated the bands from 1687 irreducible k-points. The sums over the Fermi surface are at 300 K, without spin–orbit coupling. The plasma frequency is Drude's, unscreened. All electrons are taken to have one mean free path λ, which isn't calculated. Correlations that make electrons heavier are left out."], "structure": {"cell": {"a": 15.042, "b": 7.17, "c": 7.281}, "sites": [["Mg", "4a", 0, 0, 0], ["Mg", "16g", 0.1115, 0.1591, 0.3391], ["Pt", "8f", 0, 0.138, 0.6351], ["Bi", "8d", 0.2125, 0, 0]], "relaxed_in": "r²SCAN", "starting_structure": "a calculated one from the Alexandria database"}, "values": {"plasma_frequency_eV": 3.2, "rms_fermi_velocity_1e5_m_per_s": 5.54, "resistivity_times_mean_free_path_1e-16_ohm_m2": 28.8, "lowest_plasma_frequency_eV": 3.04, "highest_plasma_frequency_eV": 3.4, "resistivity_times_mean_free_path_along_best_axis_1e-16_ohm_m2": 26.0, "resistivity_times_mean_free_path_along_worst_axis_1e-16_ohm_m2": 30.5}, "ground_state": {"method": "r²SCAN", "program": "dft", "energy_above_hull_meV_per_atom": 87, "magnetic_order": "none"}, "notes_on_the_results": {"notes": ["The plasma frequency is 3.40 eV along a, 3.14 along c and 3.04 along b, with a root mean square of 3.20. On their own k-mesh, these sums have 0.28 states per eV and atom at the Fermi level.", "The resistivity times λ is 26.0 × 10⁻¹⁶ Ω m² along a, 30.3 along c and 30.5 along b, with a harmonic mean of 28.8."]}, "run_times": {"this_property": ["r²SCAN single point with band energies, 10 runs (18 atoms, 144 k-points): from 8 s (bands at 42 k-points) to 94 s (bands at 843 k-points) on 16 vCPUs, summing to 7.3 min.", "BoltzTraP2, band interpolation and Boltzmann transport, 5 runs (18 atoms, 8 bands): from 3 s (42 irreducible k-points) to 15 s (1,687 irreducible k-points) on 4 vCPUs (Intel Xeon), summing to 31 s.", "Together these used 2.0 vCPU-hours."]}}